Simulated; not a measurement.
{"property": "core-level binding energies and their shifts (XPS)", "surface": "α-cristobalite SiO₂(101) with 4.9 single silanols per nm²", "species": "What this step leaves on the surface.", "step": "Oxidant's insertion, on α-cristobalite SiO₂(101) with 4.9 single silanols per nm²: first RuCp₂ binds at O–H and loses Cp as CpH; and in this step O₃ adds across a C–C bond of the grafted group's Cp", "equation": "O–Ru(C₅H₅)* + O₃ → O–Ru(C₅H₅O₃)*", "notation": "A star marks what is bound to the surface. The atoms before a grafted atom count the surface's hydrogens that its ligands have taken, and it may be bonded to more. Cp is cyclopentadienyl.", "molecules": ["RuCp₂, bis(cyclopentadienyl)ruthenium", "O₃, ozone"], "structure_from": "r²SCAN+rVV10 in our DFT code relaxed it, after a search with a learned potential. In that functional the step's energy is -1.42 eV, where a negative one is downhill. That doesn't show that the step occurs, and the product may have lower forms.", "series": ["Core levels after a step on α-cristobalite SiO₂(101) with 4.9 single silanols per nm²: first M(C₅H₅)₂ binds at O–H and loses Cp as CpH; and in this step O₃ adds across a C–C bond of the grafted group's Cp, changing the central atom M"], "slab": "The slab was cut from the bulk crystal, with two sheets of tetrahedra. Its lowest layers are held at the bulk's places, and their cut bonds are capped with H. Its top was annealed with the learned potential PET-MAD-S 1.6, and r²SCAN+rVV10 then chose among several forms. Here its cell has 67 O, 32 Si, 20 H, Ru and 5 C in all, on 1.63 nm², which makes 0.61 of the added species per nm².", "definition": "A binding energy is the energy that takes one electron out of that atom's core shell, with the other electrons relaxed and the nuclei held, as in the main line of an X-ray photoelectron spectrum (XPS). It counts from the clean face's vacuum level, with the substrate's own lines held where they are on the clean face, as spectra are aligned in practice. A measured spectrum counts from the sample's Fermi level, and so lies several eV lower, so it's the distances between the lines here, the substrate's included, that compare with one. A shift is this line less the other, so that a positive one is a higher binding energy. Its initial-state part is the change in the depth of the shell's Kohn–Sham level without a hole, and its final-state part is the rest, which is negative where the hole is better screened. Satellites, multiplets and vibrations are left out.", "method": "Plane-wave PAW DFT in VASP 6.6.1, in r²SCAN, HSE06 and PBEsol, all on that one structure, with a cutoff of 450 eV, real-space projectors, Gaussian smearing of 0.05 eV, the Γ point, and the Coulomb kernel cut off across the vacuum. The PAW files are O, Si_GW, H, Ru and C. Each energy is the difference of two self-consistent total energies, with and without the hole (ΔSCF). The hole is spherical and has no spin, and the rest of the core is frozen. The runs are spin-polarised, with the total moment held at 2 μB. The electron leaves the slab. Our own classical correction turns the thin slab, with a hole in every cell, into a thick solid with one hole. It treats the hole as a charge in a layered dielectric (after Komsa and Pasquarello, Phys. Rev. Lett. 110, 095505, 2013), whose permittivity is the slab's own answer to a field in r²SCAN. With a hole the bands' fillings are held, with few or no empty bands, so VASP's warnings of too few bands and of their order are expected. The energy is minimised until a step gains under 3 meV, or for at most 21 steps (twice, if those still gain over 30), in PBEsol from the ground state's orbitals, and then in each other functional from the last one's. That aims at the state which grows out of the ground state, though where the hole pulls an empty level down, electrons can drift into it. Charges are Bader's, from critic2, and count the hole's own. They're only a rough guide to a shift, since a hole makes its atom's basin swell, and the border between two atoms of one element moves easily. So a species' gain of Bader electrons overstates what the hole draws from the slab, most of all where its atom is bonded to the surface. A bond here is a distance within about 0.4 Å of the sum of two covalent radii.", "scale": "The calculation gives only differences, so each functional is made to match one measured line of each element, which no shift depends on: Ru 3d5/2 at 280 eV from the Fermi level in ruthenium (as given by the X-Ray Data Booklet), with HSE06 made to match r²SCAN on RuCp2 gas instead; O 1s at 539.9 eV in H2O gas (as given by Ozaki et al., 2016); C 1s at 290.84 eV in CH4 gas (as given by Wang and Chong, 2025); Si 2p3/2 at 107.1 eV in SiH4 gas (our estimate from the 107.3 eV that Ozaki et al., 2016 give for Si 2p, which we take for the doublet's centre). ", "known_errors": "Our lab check was on OH, water and small molecules on oxides, half of them on TiO₂. r²SCAN missed 14 measured shifts between two lines of one element in one sample by 0.30 eV on average, or 11% of their mean size (HSE06 by 0.31 eV and PBEsol by 0.29 eV), and by 1.1 at most, and had the right sign in 14 of the 14 of 0.2 eV or more. It missed 4 distances between lines of unlike elements by 0.34 eV on average, or 0.16% (HSE06 by 0.26 eV and PBEsol by 0.53 eV), and by 0.5 at most. That met our own marks. It had no case like this one, with such a species on this sort of substrate, so these values' errors may be larger. A transition metal's own line in a compound is less sure: r²SCAN missed 6 measured shifts of Ti, Cr, Fe and Co between gases by 0.45 eV on average, or 18% (HSE06 by 0.30 eV). The scale of Ru is set in a metallic crystal, and carries over to other materials less well. On such scales r²SCAN's binding energies of gases were off from measurements by -0.1 to +0.1 eV for Sn, -1.2 to -0.3 eV for Ti, -1.1 to -0.3 eV for Cr, +0.3 to +0.4 eV for Fe and +0.2 to +0.9 eV for Co (at most 0.3%), and no other element was tested. A distance between such a line and another element's has that error too, and shifts between like compounds should be surer. On the molecules by which we chose the PAW files, r²SCAN's shifts differed on average from those of all-electron PySCF, whose whole core relaxes, by 0.34 eV for Ru (5%; 3 molecules; 0.07 eV in the final-state part alone), 0.03 eV for O (2%; 8 molecules; 0.05 eV in the final-state part alone), 0.05 eV for C (1%; 10 molecules; 0.03 eV in the final-state part alone) and 0.18 eV for Si (7%; 6 molecules; 0.11 eV in the final-state part alone). In tests on a few insulators and semiconductors, a line moved by 0.03 eV on average and 0.16 at most with the holes twice as far apart, at the same coverage (21 holes, in PBEsol); by 0.03 eV on average and 0.10 at most with a thicker slab (9 holes, in PBEsol); by 0.01 eV on average and 0.08 at most with a finer k-mesh (15 holes, in PBEsol); by 0.03 eV on average and 0.13 at most with a cutoff of 600 eV and exact projectors (9 holes, in r²SCAN). Between our thin slabs of one compound, the distance of the substrate's own lines from each other varies by up to about 0.4 eV (0.7 in SrTiO₃). No shift of a surface species from a free molecule was checked against measurements, and such a one also has the error of the face's vacuum level. The lines are for this coverage, and include the field of the species in the other cells. In three PBEsol tests outside metals, a quarter of the coverage moved a line by 0.14 to 0.37 eV, or 14 to 27% of the species' change to the vacuum level. A line also depends on its structure: bonds 0.02 Å shorter moved one molecule's Hf 4f by 0.22 eV.", "substrate": {"about": "Its own lines are of a hole on one atom near the clean slab's middle, which is only 4 Å under its outermost atoms, moved by their initial-state shifts to the mean of that element's atoms there.", "binding_energy_eV": {"Si 2p3/2": {"r²SCAN": 108.64, "HSE06": 108.69, "PBEsol": 108.4}, "O 1s": {"r²SCAN": 537.97, "HSE06": 537.95, "PBEsol": 537.94}}, "electronic_permittivity_in_the_slab's_middle_in_r²SCAN": 2.2, "change_of_the_vacuum_level_from_the_clean_face's_in_r²SCAN_eV": -0.13}, "lines": [{"line": "Ru 3d5/2", "atom": "Ru1", "which_is": "Ru in C5H5O3Ru, bonded to 3 C, and to 2 O of the surface", "atoms_like_it_with_itself": 1, "bond_lengths_ang": {"C": [2.07, 2.08, 2.14], "surface O": [2.03, 2.38]}, "height_over_the_clean_face's_outermost_heavy_atom_ang": 1.0, "doubt": "The atom has a moment, so its measured line is split by the hole's spin, and this is only about the mean of those parts.", "binding_energy_eV": {"r²SCAN": 287.03, "HSE06": 287.25, "PBEsol": 286.56}, "shifts": [{"from": "free RuCp2's Ru bonded to 10 C", "eV": {"r²SCAN": 1.26, "HSE06": 1.48, "PBEsol": 0.85}, "initial-state_part_in_r²SCAN_eV": 1.54, "final-state_part_in_r²SCAN_eV": -0.28}], "in_r²SCAN": {"bader_charge_without_and_with_the_hole_e": [0.91, 0.77], "species'_gain_of_bader_electrons_with_the_hole": 0.41, "moment_without_and_with_the_hole_muB": [1.8, 1.31], "correction_for_the_hole's_images_already_included_eV": 2.18}}, {"line": "O 1s", "atom": "O2", "which_is": "O in C5H5O3Ru, bonded to O and C", "atoms_like_it_with_itself": 2, "bond_lengths_ang": {"O": [1.44], "C": [1.44]}, "height_over_the_clean_face's_outermost_heavy_atom_ang": 2.2, "binding_energy_eV": {"r²SCAN": 539.11, "HSE06": 539.3, "PBEsol": 539.12}, "shifts": [{"from": "the substrate's own line", "eV": {"r²SCAN": 1.14, "HSE06": 1.35, "PBEsol": 1.18}, "initial-state_part_in_r²SCAN_eV": 1.7, "final-state_part_in_r²SCAN_eV": -0.56}, {"from": "free O3's O bonded to O", "eV": {"r²SCAN": -2.64, "HSE06": -2.45, "PBEsol": -2.65}, "initial-state_part_in_r²SCAN_eV": -0.89, "final-state_part_in_r²SCAN_eV": -1.75}], "in_r²SCAN": {"bader_charge_without_and_with_the_hole_e": [-0.53, -0.29], "species'_gain_of_bader_electrons_with_the_hole": 0.14, "range_of_the_like_atoms'_initial-state_shifts_from_this_one_eV": [0.0, 0.17], "correction_for_the_hole's_images_already_included_eV": 2.25}}, {"line": "C 1s", "atom": "C3", "which_is": "C in C5H5O3Ru, bonded to H, O and 2 C", "atoms_like_it_with_itself": 2, "bond_lengths_ang": {"H": [1.09], "O": [1.44], "C": [1.51, 1.56]}, "height_over_the_clean_face's_outermost_heavy_atom_ang": 1.5, "binding_energy_eV": {"r²SCAN": 292.02, "HSE06": 292.21, "PBEsol": 292.0}, "shifts": [{"from": "free RuCp2's C bonded to H, 2 C and Ru", "eV": {"r²SCAN": 1.94, "HSE06": 2.04, "PBEsol": 1.78}, "initial-state_part_in_r²SCAN_eV": 2.14, "final-state_part_in_r²SCAN_eV": -0.2}], "in_r²SCAN": {"bader_charge_without_and_with_the_hole_e": [0.44, -0.56], "species'_gain_of_bader_electrons_with_the_hole": 0.15, "correction_for_the_hole's_images_already_included_eV": 2.2}}, {"line": "O 1s", "atom": "O4", "which_is": "O in C5H5O3Ru, bonded to 2 O", "atoms_like_it_with_itself": 1, "bond_lengths_ang": {"O": [1.44, 1.45]}, "height_over_the_clean_face's_outermost_heavy_atom_ang": 3.1, "doubt": "Its energy was slow to settle, probably as electrons drifted into a level that the hole pulls down. So every functional's value may include some or all of that transfer, and a measured line may be split, or lie higher. ", "binding_energy_eV": {"r²SCAN": 540.23, "HSE06": 540.48, "PBEsol": 540.24}, "shifts": [{"from": "the substrate's own line", "eV": {"r²SCAN": 2.26, "HSE06": 2.53, "PBEsol": 2.29}, "initial-state_part_in_r²SCAN_eV": 2.84, "final-state_part_in_r²SCAN_eV": -0.58}, {"from": "free O3's O bonded to 2 O", "eV": {"r²SCAN": -7.07, "HSE06": -7.04, "PBEsol": -7.01}, "initial-state_part_in_r²SCAN_eV": -4.76, "final-state_part_in_r²SCAN_eV": -2.31}], "in_r²SCAN": {"bader_charge_without_and_with_the_hole_e": [-0.05, 0.03], "species'_gain_of_bader_electrons_with_the_hole": 0.14, "correction_for_the_hole's_images_already_included_eV": 2.25}}, {"line": "C 1s", "atom": "C5", "which_is": "C in C5H5O3Ru, bonded to H, 2 C and Ru", "atoms_like_it_with_itself": 3, "bond_lengths_ang": {"H": [1.08], "C": [1.42, 1.51], "Ru": [2.14]}, "height_over_the_clean_face's_outermost_heavy_atom_ang": 2.1, "binding_energy_eV": {"r²SCAN": 290.27, "HSE06": 290.4, "PBEsol": 290.31}, "shifts": [{"from": "free RuCp2's C bonded to H, 2 C and Ru", "eV": {"r²SCAN": 0.19, "HSE06": 0.23, "PBEsol": 0.09}, "initial-state_part_in_r²SCAN_eV": 0.84, "final-state_part_in_r²SCAN_eV": -0.65}], "in_r²SCAN": {"bader_charge_without_and_with_the_hole_e": [-0.14, -1.14], "species'_gain_of_bader_electrons_with_the_hole": 0.21, "range_of_the_like_atoms'_initial-state_shifts_from_this_one_eV": [-0.08, 0.22], "correction_for_the_hole's_images_already_included_eV": 2.22}}, {"line": "O 1s", "atom": "O6", "which_is": "surface O bonded to H and Si, and to Ru of the species", "atoms_like_it_with_itself": 1, "bond_lengths_ang": {"H": [0.97], "Si": [1.66], "species Ru": [2.38]}, "height_over_the_clean_face's_outermost_heavy_atom_ang": 0.0, "binding_energy_eV": {"r²SCAN": 539.11, "HSE06": 539.15, "PBEsol": 539.0}, "shifts": [{"from": "the substrate's own line", "eV": {"r²SCAN": 1.14, "HSE06": 1.2, "PBEsol": 1.06}, "initial-state_part_in_r²SCAN_eV": 1.07, "final-state_part_in_r²SCAN_eV": 0.07}], "in_r²SCAN": {"bader_charge_without_and_with_the_hole_e": [-1.43, -0.89], "correction_for_the_hole's_images_already_included_eV": 2.06}}, {"line": "O 1s", "atom": "O7", "which_is": "surface O bonded to Si, and to Ru of the species", "atoms_like_it_with_itself": 1, "bond_lengths_ang": {"Si": [1.6], "species Ru": [2.03]}, "hydrogen_bonds": ["accepted from O, 2.09 Å from the H"], "height_over_the_clean_face's_outermost_heavy_atom_ang": -0.5, "binding_energy_eV": {"r²SCAN": 536.16, "HSE06": 536.08, "PBEsol": 536.32}, "shifts": [{"from": "the substrate's own line", "eV": {"r²SCAN": -1.82, "HSE06": -1.87, "PBEsol": -1.63}, "initial-state_part_in_r²SCAN_eV": -0.84, "final-state_part_in_r²SCAN_eV": -0.98}], "in_r²SCAN": {"bader_charge_without_and_with_the_hole_e": [-1.43, -0.84], "correction_for_the_hole's_images_already_included_eV": 2.06}}], "agreement_of_the_functionals": {"shifts_whose_sign_they_agree_on": 8, "shifts_whose_sign_they_disagree_on": 0, "other_shifts_within_0.1_eV_of_zero_in_one_or_more": 1, "their_mean_span": "0.24 eV, or 11% of the shifts' mean size"}, "clean_face's_top_atoms'_binding_energies_in_r²SCAN_eV": ["O bonded to H and Si, 0.3 Å deep: 538.52", "O bonded to 2 Si, 1.3 Å deep: 538.13", "O bonded to 2 Si, 1.9 Å deep: 538.04", "O bonded to 2 Si, 2.9 Å deep: 537.98"], "structure": {"about": "In Å, with z along the outward normal. The atoms with lines are numbered, and the rest of the species and the slab's nearest atoms follow.", "cell_ang": [[12.857, 0.0, 0.0], [-2.052, 12.692, 0.0], [0.0, 0.0, 22.0]], "atoms": ["Ru1 0.00 0.00 0.00", "O2 -0.20 -3.99 1.25", "C3 -0.12 -2.77 0.50", "O4 -1.29 -3.74 2.14", "C5 0.66 -1.66 1.17", "O6 2.05 0.70 -0.99", "O7 -1.16 0.84 -1.43", "C -1.59 -2.25 0.49", "C -1.48 -0.90 1.16", "C -0.23 -0.82 1.89", "H 0.27 -3.08 -0.47", "H -2.07 -2.23 -0.48", "H -2.37 -0.35 1.43", "H -0.02 -0.22 2.76", "H 1.70 -1.81 1.43", "O -2.31 -3.27 1.22", "H 2.54 -0.13 -0.90", "Si -1.39 0.03 -2.79", "Si 2.39 1.50 -2.41", "H -2.79 -4.83 -0.07", "H -1.42 2.88 -1.04", "O -1.68 -3.71 -2.30", "O 0.84 -3.53 -2.96", "O 1.08 2.35 -2.75", "O -0.87 0.97 -4.02", "O 2.67 -2.51 -1.32", "O 2.63 0.35 -3.53", "O -0.53 -1.36 -2.80", "O 3.67 2.47 -2.30", "O -2.91 -0.47 -3.08", "Si -0.63 -2.91 -3.24", "O -3.11 -5.36 -0.82", "O -1.53 3.85 -0.99", "Si -0.07 2.38 -3.90", "Si 2.40 -3.24 -2.76", "H 3.59 -2.57 -0.99", "Si -2.92 -4.75 -2.30", "O -1.07 3.59 -3.58", "O -4.28 1.69 -2.86", "O -4.28 -3.95 -2.72"]}, "run_times": ["the ground state of a slab in VASP, in PBEsol and then r²SCAN and then HSE06, with its answer to a field (125 atoms): 3,217 s on 16 vCPUs (Intel Xeon).", "a core hole of a slab in VASP, in PBEsol and then r²SCAN and then HSE06, 7 runs (125 atoms): 1,129 to 1,873 s each on 16 vCPUs (AMD EPYC, Intel Xeon)."]}